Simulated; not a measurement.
{"material": "amorphous Dy₀.₈Al₀.₂O₁.₅ on GaN", "family": "amorphous insulators on GaN and silicon carbide", "design": {"channel": "GaN", "host": "Dy", "guest": "Al", "share": 0.2, "nitrogen": 0}, "what": "one cell of amorphous Dy₀.₈Al₀.₂O₁.₅", "formula": "Al8Dy32O60", "method": "Quenched from the melt with the learned potential PET-MAD, which also gave the vibrations, and relaxed with its cell in r²SCAN (our DFT code). The gap with vibrations is from one snapshot, so its difference from the gap at rest is noisy. A gap is at Γ. It passes over one filled level for every 20 anions, and up to as many empty ones that are spread over fewer than ten atoms. The optical permittivity is from r²SCAN in VASP.", "check_against_measurements": {"summary": "Barriers for holes were compared with 18 photoemission values from three groups, mostly of simple oxides on GaN. A change of insulator within one group's values was 0.63 eV off, against 1.03 eV for predicting no change, but among the metal oxides alone it was hardly better than predicting no change. Barriers for electrons failed the same check (1.6 eV off, no better than no change), and oxynitrides, the interface's own dipole and the other properties are unchecked.", "properties": {"barrier for holes": {"bar": "missed, with an error in a change of 0.63 eV, where 0.5 was allowed and predicting no change gives 1.03", "least_change_taken_as_resolved": "0.65 eV"}}, "failed": {"barrier for electrons": "an error in a change of 1.63 eV, against a bar of 0.50 and 1.60 for predicting no change"}}, "known_limit": "Against 12 measured cases on GaN and SiC, ten of this method's conduction edges were within about 0.8 eV, as often high as low. MgO's was about 3 eV too low, and that of an oxide of Al and Ti 1.5 eV too high. So a change in the barrier for electrons between insulators was no better than predicting none. Where our DFT code holds a lanthanide's 4f shell in the core, it uses pslibrary's PAW files with an added f projector. That projector was set by agreement with VASP, so a repeat in VASP isn't wholly independent.", "caveats": ["The learned potential treated Dy as Y. DFT has Dy with its 4f shell in the core, so the edges leave out any 4f levels.", "By our own rule, a cell is partly crystallised if its cations' strongest Bragg peak is over half a perfect crystal's. Glassy ones have 0.15 to 0.4 of it, and some lie between.", "The hybrid's gaps of these glasses can miss those of real films by about 2 eV either way. Silica's is 9.9 eV against a measured 8.9 (Afanas'ev and Stesmans, 2000), and MgO's barriers on GaN are 2.3 eV for holes and 0.1 for electrons, against a measured 1.2 and 2.8 (Supardan and colleagues, 2019)."], "quench_ps": 13.8, "partly_crystallised": false, "density_g_cm3": 7.407, "optical_permittivity_zz": 3.599, "gap_ev": {"r2scan": 4.07, "hse06": 5.06, "dielectric_dependent_pbe0": 6.045, "dielectric_dependent_pbe0_with_vibrations": 5.866}, "cations": {"Al": {"anions_around": 4.375, "median_bond_angstrom": 1.787}, "Dy": {"anions_around": 6.312, "median_bond_angstrom": 2.292}}, "largest_force_left_ev_angstrom": 0.048, "structure_from_learned_potential": {"lattice_angstrom": [[11.357, 0.0, 0.0], [0.0, 11.357, 0.0], [0.0, 0.0, 11.357]], "sites_fractional": [["O", 0.2729, 0.3017, 0.5334], ["Dy", 0.3691, 0.8818, 0.5606], ["O", 0.121, 0.3611, 0.7251], ["O", 0.0245, 0.5209, 0.5129], ["Dy", 0.5775, 0.8409, 0.3276], ["Dy", 0.3548, 0.6351, 0.3463], ["O", 0.2458, 0.5639, 0.4953], ["Dy", 0.2952, 0.3249, 0.1378], ["O", 0.0057, 0.446, 0.2742], ["O", 0.1541, 0.9529, 0.2606], ["Dy", 0.6011, 0.3547, 0.6142], ["O", 0.268, 0.4828, 0.249], ["Dy", 0.9778, 0.9961, 0.879], ["O", 0.4698, 0.7402, 0.4681], ["O", 0.3944, 0.7942, 0.2333], ["Al", 0.8852, 0.7627, 0.9723], ["Dy", 0.9477, 0.394, 0.6427], ["Dy", 0.3647, 0.1824, 0.4073], ["O", 0.912, 0.8893, 0.0611], ["Dy", 0.7142, 0.9246, 0.7412], ["O", 0.2435, 0.6953, 0.0561], ["O", 0.5955, 0.1399, 0.7049], ["Dy", 0.9261, 0.6948, 0.6937], ["Al", 0.1434, 0.9379, 0.4188], ["O", 0.7899, 0.2829, 0.5867], ["O", 0.3869, 0.885, 0.0154], ["O", 0.0155, 0.6821, 0.9766], ["O", 0.5941, 0.8549, 0.8783], ["O", 0.3047, 0.5476, 0.8412], ["Dy", 0.5687, 0.2564, 0.0802], ["Dy", 0.1016, 0.8209, 0.1162], ["O", 0.4566, 0.998, 0.3899], ["Al", 0.6104, 0.7126, 0.9275], ["O", 0.2637, 0.0925, 0.0649], ["O", 0.8499, 0.5362, 0.7311], ["O", 0.3793, 0.7565, 0.7076], ["O", 0.2101, 0.2365, 0.2895], ["O", 0.383, 0.0078, 0.8231], ["O", 0.8965, 0.3318, 0.8402], ["Dy", 0.9246, 0.6001, 0.3624], ["Dy", 0.6105, 0.0675, 0.5169], ["Dy", 0.4463, 0.1976, 0.8159], ["Al", 0.2548, 0.035, 0.9176], ["O", 0.0002, 0.9833, 0.4562], ["O", 0.7171, 0.9745, 0.3776], ["O", 0.9343, 0.1846, 0.2828], ["Dy", 0.8974, 0.1476, 0.4664], ["O", 0.8651, 0.4839, 0.0758], ["Dy", 0.5643, 0.7016, 0.6379], ["Dy", 0.0682, 0.5377, 0.1076], ["O", 0.4427, 0.2038, 0.2162], ["O", 0.5944, 0.9292, 0.1565], ["O", 0.2388, 0.0363, 0.508], ["O", 0.4348, 0.3755, 0.721], ["O", 0.2062, 0.798, 0.4645], ["O", 0.5309, 0.2397, 0.4811], ["O", 0.6197, 0.442, 0.042], ["Dy", 0.0718, 0.2715, 0.8953], ["Al", 0.1286, 0.6704, 0.5312], ["O", 0.2272, 0.1619, 0.8246], ["O", 0.1553, 0.9131, 0.9103], ["O", 0.8795, 0.8258, 0.8284], ["Al", 0.6538, 0.5735, 0.3963], ["O", 0.0326, 0.2657, 0.5123], ["O", 0.7406, 0.708, 0.3713], ["Dy", 0.409, 0.0073, 0.1754], ["O", 0.5435, 0.5943, 0.2893], ["Al", 0.386, 0.7471, 0.0867], ["Dy", 0.0899, 0.1241, 0.1868], ["O", 0.5386, 0.0896, 0.982], ["Dy", 0.8537, 0.3409, 0.2073], ["O", 0.9907, 0.1305, 0.7422], ["O", 0.0099, 0.1261, 0.0125], ["O", 0.7477, 0.6933, 0.999], ["Dy", 0.1484, 0.3955, 0.4], ["O", 0.413, 0.3167, 0.9759], ["O", 0.7563, 0.7716, 0.6279], ["Dy", 0.2694, 0.4624, 0.6684], ["O", 0.5065, 0.6636, 0.0319], ["Dy", 0.678, 0.5776, 0.1475], ["O", 0.0311, 0.6886, 0.2314], ["O", 0.5586, 0.9071, 0.6145], ["O", 0.7549, 0.481, 0.3147], ["O", 0.125, 0.676, 0.6892], ["O", 0.7417, 0.2016, 0.1249], ["Dy", 0.1541, 0.1747, 0.6338], ["Dy", 0.748, 0.0184, 0.0815], ["Dy", 0.4741, 0.4782, 0.8905], ["Dy", 0.7759, 0.4678, 0.8942], ["O", 0.1288, 0.3608, 0.0534], ["Al", 0.4876, 0.9546, 0.9225], ["O", 0.7824, 0.0409, 0.8888], ["O", 0.9799, 0.7346, 0.5033], ["O", 0.7937, 0.0278, 0.5998], ["O", 0.6126, 0.5345, 0.5374], ["Dy", 0.8394, 0.8675, 0.4761], ["Dy", 0.7804, 0.1935, 0.7673], ["O", 0.6053, 0.6091, 0.8146], ["Dy", 0.2392, 0.7249, 0.8376], ["O", 0.6475, 0.3402, 0.8216]]}, "structure_after_r2scan": {"lattice_angstrom": [[11.387, 0.085, 0.351], [0.085, 11.341, -0.135], [0.351, -0.135, 11.08]], "sites_fractional": [["O", 0.2856, 0.2921, 0.5222], ["Dy", 0.363, 0.889, 0.569], ["O", 0.1267, 0.3653, 0.7158], ["O", 0.0455, 0.5265, 0.5023], ["Dy", 0.5748, 0.8414, 0.321], ["Dy", 0.3629, 0.6438, 0.3524], ["O", 0.2599, 0.5654, 0.5029], ["Dy", 0.3191, 0.3233, 0.1273], ["O", 0.0143, 0.442, 0.2714], ["O", 0.1405, 0.9481, 0.26], ["Dy", 0.6083, 0.3511, 0.6061], ["O", 0.3058, 0.476, 0.2581], ["Dy", 0.9492, 0.0226, 0.9068], ["O", 0.4763, 0.75, 0.4818], ["O", 0.3992, 0.7998, 0.2164], ["Al", 0.8642, 0.779, 0.9959], ["Dy", 0.9599, 0.4083, 0.636], ["Dy", 0.3845, 0.1677, 0.3855], ["O", 0.9011, 0.8996, 0.0923], ["Dy", 0.6902, 0.9588, 0.7842], ["O", 0.224, 0.6837, 0.0631], ["O", 0.602, 0.1588, 0.7041], ["Dy", 0.9287, 0.7247, 0.7233], ["Al", 0.1442, 0.9318, 0.4192], ["O", 0.804, 0.2983, 0.5754], ["O", 0.3653, 0.8468, 0.9694], ["O", 0.9931, 0.6914, 0.9699], ["O", 0.5795, 0.8208, 0.8568], ["O", 0.3152, 0.5468, 0.835], ["Dy", 0.6081, 0.2225, 0.0203], ["Dy", 0.0884, 0.825, 0.1174], ["O", 0.4702, 0.9879, 0.4196], ["Al", 0.6051, 0.6986, 0.9358], ["O", 0.2575, 0.0791, 0.0483], ["O", 0.8649, 0.5577, 0.7274], ["O", 0.3893, 0.768, 0.7332], ["O", 0.2238, 0.235, 0.2778], ["O", 0.3277, 0.9887, 0.7751], ["O", 0.9047, 0.3465, 0.8264], ["Dy", 0.924, 0.5996, 0.3726], ["Dy", 0.6111, 0.0628, 0.5289], ["Dy", 0.425, 0.1775, 0.7983], ["Al", 0.2263, 0.0314, 0.9006], ["O", 0.0039, 0.979, 0.4758], ["O", 0.7293, 0.9746, 0.3748], ["O", 0.9219, 0.1577, 0.281], ["Dy", 0.9054, 0.1454, 0.4751], ["O", 0.867, 0.4716, 0.0733], ["Dy", 0.5776, 0.7117, 0.6568], ["Dy", 0.0569, 0.5408, 0.098], ["O", 0.454, 0.1761, 0.1807], ["O", 0.6116, 0.9445, 0.1572], ["O", 0.24, 0.033, 0.4939], ["O", 0.441, 0.362, 0.7165], ["O", 0.209, 0.7913, 0.4599], ["O", 0.5429, 0.2292, 0.4702], ["O", 0.6176, 0.4205, 0.0377], ["Dy", 0.0721, 0.2887, 0.8965], ["Al", 0.1292, 0.6671, 0.5365], ["O", 0.2157, 0.1703, 0.8235], ["O", 0.1198, 0.92, 0.9215], ["O", 0.8495, 0.8572, 0.8612], ["Al", 0.656, 0.5858, 0.4067], ["O", 0.0433, 0.2649, 0.503], ["O", 0.7428, 0.7161, 0.3964], ["Dy", 0.4335, 0.9958, 0.1004], ["O", 0.5544, 0.6141, 0.2968], ["Al", 0.3706, 0.732, 0.0768], ["Dy", 0.1053, 0.1233, 0.187], ["O", 0.5064, 0.0403, 0.9156], ["Dy", 0.8599, 0.3357, 0.2145], ["O", 0.9879, 0.1307, 0.7481], ["O", 0.0013, 0.1589, 0.0308], ["O", 0.7361, 0.6899, 0.0154], ["Dy", 0.17, 0.3974, 0.393], ["O", 0.4323, 0.2911, 0.9578], ["O", 0.7528, 0.7961, 0.6545], ["Dy", 0.2847, 0.4544, 0.6629], ["O", 0.4939, 0.6403, 0.0327], ["Dy", 0.6747, 0.5522, 0.1487], ["O", 0.0122, 0.6894, 0.2307], ["O", 0.5345, 0.9304, 0.6635], ["O", 0.758, 0.4866, 0.3206], ["O", 0.1247, 0.6866, 0.6967], ["O", 0.7247, 0.2155, 0.1615], ["Dy", 0.1557, 0.1734, 0.6249], ["Dy", 0.7763, 0.0358, 0.1907], ["Dy", 0.4837, 0.4634, 0.8851], ["Dy", 0.7805, 0.4798, 0.8872], ["O", 0.157, 0.3787, 0.0416], ["Al", 0.443, 0.8951, 0.8261], ["O", 0.7598, 0.0966, 0.9151], ["O", 0.9779, 0.7346, 0.5206], ["O", 0.7893, 0.036, 0.6121], ["O", 0.608, 0.539, 0.5477], ["Dy", 0.8399, 0.8681, 0.4943], ["Dy", 0.7919, 0.2073, 0.7541], ["O", 0.6186, 0.5928, 0.8186], ["Dy", 0.2339, 0.7178, 0.8488], ["O", 0.6624, 0.3505, 0.814]]}, "run_times": ["r²SCAN and HSE06 on the channel's crystal in our DFT code (4 atoms): 11 s on 16 vCPUs (Intel Xeon).", "melt, quench and vibrations of the glass with PET-MAD, 6 runs (100 atoms): 2,158 to 2,478 s each on 4 vCPUs (AMD EPYC).", "r²SCAN relaxation of the glass in our DFT code, 6 runs (100 atoms): 211 to 619 s each on 16 vCPUs (AMD EPYC).", "levels of the glass in our DFT code, once with HSE06 and twice with dielectric-dependent PBE0, 6 runs (100 atoms): 226 to 355 s each on 16 vCPUs (AMD EPYC, Intel Xeon).", "melt and quench of the insulator on the channel with PET-MAD, 10 runs (287 atoms): 733 to 1,609 s each on 16 vCPUs (AMD EPYC, Intel Xeon).", "r²SCAN relaxation of the stack in our DFT code, 10 runs (377 atoms): 298 to 731 s each on 16 vCPUs (AMD EPYC, Intel Xeon)."]}